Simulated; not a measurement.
{"series": "A metal's adatom takes a ligand from the terrace and desorbs (the element that it takes: F; the atoms of that element that it already has: 3; its other ligands, which are O atoms: 1; the atoms of that element on the cell's terrace: 9)", "what_changes": "the metal and its face", "about": "These values are gathered from the members' own records, and the series may have further members that aren't given here. A pair of members is compared in the methods that have both. The methods disagree on it if two put it in opposite orders, each by more than any stated margin, and it's otherwise too close to tell if one is within that margin. Signs are counted likewise. A percentage is null where the mean size is within the margin. Agreement between methods doesn't show that they're right.", "quantities": [{"quantity": "the barrier to the ligand's uptake, from the lowest earlier minimum, in eV", "methods_and_checks": ["Plane-wave PAW DFT on slabs in the DFT code, with no zero-point terms. A learned potential proposed the structures, r²SCAN+rVV10 converged them, and any other method is a single point on those. This sort of step hasn't been checked against measurements. In a related check of 14 measured bonds of H, O, Cl and I atoms to metals, r²SCAN+rVV10 overbound by a mean 12% (28% in the four with a halogen), where RPBE erred by 5%. RPBE has no dispersion term, so can put a state that dispersion binds, as it does a large adsorbed molecule, far too high. The methods' agreement is therefore also counted without it. Each member's path starts from just one arrangement. So a difference of several tenths of an eV, or as much as a barrier itself, may only reflect the side from which the ligand comes, or a missed path."], "members": [{"member": "Mo on Mo(110)", "note": "Its own record lists a doubt. It counts from a form of the surface 0.14 eV below the prepared one. One of its adsorbed product's ligands still sits in a hollow of the terrace. Its path ends 0.19 eV above the lowest adsorbed product found.", "r²SCAN+rVV10": 0.75, "rev-vdW-DF2": 0.75, "RPBE": 0.9}, {"member": "W on W(110)", "note": "Its own record lists a doubt. It counts from a form of the surface 0.21 eV below the prepared one.", "r²SCAN+rVV10": 0.92, "rev-vdW-DF2": 0.91, "RPBE": 0.94}], "agreement": {"margin": 0.03, "all methods but RPBE": {"on_each_member's_sign": {"agree": 2, "disagree": 0}, "on_each_pair's_order": {"agree": 1, "disagree": 0}}, "all methods": {"on_each_member's_sign": {"agree": 2, "disagree": 0}, "on_each_pair's_order": {"agree": 1, "disagree": 0}}, "rev-vdW-DF2 against r²SCAN+rVV10": {"on_each_member's_sign": {"agree": 2, "disagree": 0}, "on_each_pair's_order": {"agree": 1, "disagree": 0}, "mean_difference": -0.005, "mean_absolute_difference_as_percent_of_the_mean_size": 0.6, "mean_absolute_difference_in_changes_between_members_as_percent_of_their_mean_size": 5.9}, "RPBE against r²SCAN+rVV10": {"on_each_member's_sign": {"agree": 2, "disagree": 0}, "on_each_pair's_order": {"agree": 1, "disagree": 0}, "mean_difference": 0.085, "mean_absolute_difference_as_percent_of_the_mean_size": 10.2, "mean_absolute_difference_in_changes_between_members_as_percent_of_their_mean_size": 76.5}}}, {"quantity": "the reaction energy of the ligand's uptake, to the lowest adsorbed product found, in eV", "methods_and_checks": ["Plane-wave PAW DFT on slabs in the DFT code, with no zero-point terms. A learned potential proposed the structures, r²SCAN+rVV10 converged them, and any other method is a single point on those. This sort of step hasn't been checked against measurements. In a related check of 14 measured bonds of H, O, Cl and I atoms to metals, r²SCAN+rVV10 overbound by a mean 12% (28% in the four with a halogen), where RPBE erred by 5%. RPBE has no dispersion term, so can put a state that dispersion binds, as it does a large adsorbed molecule, far too high. The methods' agreement is therefore also counted without it."], "members": [{"member": "Mo on Mo(110)", "note": "Its own record lists a doubt. It counts from a form of the surface 0.14 eV below the prepared one. One of its adsorbed product's ligands still sits in a hollow of the terrace.", "r²SCAN+rVV10": 0.54, "rev-vdW-DF2": 0.44, "RPBE": 0.41}, {"member": "W on W(110)", "note": "Its own record lists a doubt. It counts from a form of the surface 0.21 eV below the prepared one.", "r²SCAN+rVV10": 0.8, "rev-vdW-DF2": 0.82, "RPBE": 0.81}], "agreement": {"margin": 0.03, "all methods but RPBE": {"on_each_member's_sign": {"agree": 2, "disagree": 0}, "on_each_pair's_order": {"agree": 1, "disagree": 0}}, "all methods": {"on_each_member's_sign": {"agree": 2, "disagree": 0}, "on_each_pair's_order": {"agree": 1, "disagree": 0}}, "rev-vdW-DF2 against r²SCAN+rVV10": {"on_each_member's_sign": {"agree": 2, "disagree": 0}, "on_each_pair's_order": {"agree": 1, "disagree": 0}, "mean_difference": -0.04, "mean_absolute_difference_as_percent_of_the_mean_size": 9.0, "mean_absolute_difference_in_changes_between_members_as_percent_of_their_mean_size": 46.2}, "RPBE against r²SCAN+rVV10": {"on_each_member's_sign": {"agree": 2, "disagree": 0}, "on_each_pair's_order": {"agree": 1, "disagree": 0}, "mean_difference": -0.06, "mean_absolute_difference_as_percent_of_the_mean_size": 10.4, "mean_absolute_difference_in_changes_between_members_as_percent_of_their_mean_size": 53.8}}}, {"quantity": "the desorption energy of the lowest adsorbed product found, in eV", "methods_and_checks": ["Plane-wave PAW DFT on slabs in the DFT code, with no zero-point terms. A learned potential proposed the structures, r²SCAN+rVV10 converged them, and any other method is a single point on those. This sort of step hasn't been checked against measurements. In a related check of 14 measured bonds of H, O, Cl and I atoms to metals, r²SCAN+rVV10 overbound by a mean 12% (28% in the four with a halogen), where RPBE erred by 5%. RPBE has no dispersion term, so can put a state that dispersion binds, as it does a large adsorbed molecule, far too high. The methods' agreement is therefore also counted without it."], "members": [{"member": "Mo on Mo(110)", "note": "Its own record lists a doubt. One of its adsorbed product's ligands still sits in a hollow of the terrace.", "r²SCAN+rVV10": 3.78, "rev-vdW-DF2": 3.01, "RPBE": 1.09}, {"member": "W on W(110)", "note": "Its own record lists a doubt.", "r²SCAN+rVV10": 3.35, "rev-vdW-DF2": 2.36, "RPBE": 0.67}], "agreement": {"margin": 0.03, "all methods but RPBE": {"on_each_member's_sign": {"agree": 2, "disagree": 0}, "on_each_pair's_order": {"agree": 1, "disagree": 0}}, "all methods": {"on_each_member's_sign": {"agree": 2, "disagree": 0}, "on_each_pair's_order": {"agree": 1, "disagree": 0}}, "rev-vdW-DF2 against r²SCAN+rVV10": {"on_each_member's_sign": {"agree": 2, "disagree": 0}, "on_each_pair's_order": {"agree": 1, "disagree": 0}, "mean_difference": -0.88, "mean_absolute_difference_as_percent_of_the_mean_size": 24.7, "mean_absolute_difference_in_changes_between_members_as_percent_of_their_mean_size": 51.2}, "RPBE against r²SCAN+rVV10": {"on_each_member's_sign": {"agree": 2, "disagree": 0}, "on_each_pair's_order": {"agree": 1, "disagree": 0}, "mean_difference": -2.68, "mean_absolute_difference_as_percent_of_the_mean_size": 75.3, "mean_absolute_difference_in_changes_between_members_as_percent_of_their_mean_size": 2.3}}}, {"quantity": "the reaction energy, to the product in the gas, in eV", "methods_and_checks": ["Plane-wave PAW DFT on slabs in the DFT code, with no zero-point terms. A learned potential proposed the structures, r²SCAN+rVV10 converged them, and any other method is a single point on those. This sort of step hasn't been checked against measurements. In a related check of 14 measured bonds of H, O, Cl and I atoms to metals, r²SCAN+rVV10 overbound by a mean 12% (28% in the four with a halogen), where RPBE erred by 5%. RPBE has no dispersion term, so can put a state that dispersion binds, as it does a large adsorbed molecule, far too high. The methods' agreement is therefore also counted without it."], "members": [{"member": "Mo on Mo(110)", "note": "Its own record lists a doubt. It counts from a form of the surface 0.14 eV below the prepared one. One of its adsorbed product's ligands still sits in a hollow of the terrace.", "r²SCAN+rVV10": 4.31, "rev-vdW-DF2": 3.46, "RPBE": 1.5}, {"member": "W on W(110)", "note": "Its own record lists a doubt. It counts from a form of the surface 0.21 eV below the prepared one.", "r²SCAN+rVV10": 4.15, "rev-vdW-DF2": 3.19, "RPBE": 1.48}], "agreement": {"margin": 0.03, "all methods but RPBE": {"on_each_member's_sign": {"agree": 2, "disagree": 0}, "on_each_pair's_order": {"agree": 1, "disagree": 0}}, "all methods": {"on_each_member's_sign": {"agree": 2, "disagree": 0}, "on_each_pair's_order": {"agree": 0, "disagree": 0, "too_close_to_tell": 1}}, "rev-vdW-DF2 against r²SCAN+rVV10": {"on_each_member's_sign": {"agree": 2, "disagree": 0}, "on_each_pair's_order": {"agree": 1, "disagree": 0}, "mean_difference": -0.905, "mean_absolute_difference_as_percent_of_the_mean_size": 21.4, "mean_absolute_difference_in_changes_between_members_as_percent_of_their_mean_size": 68.8}, "RPBE against r²SCAN+rVV10": {"on_each_member's_sign": {"agree": 2, "disagree": 0}, "on_each_pair's_order": {"agree": 0, "disagree": 0, "too_close_to_tell": 1}, "mean_difference": -2.74, "mean_absolute_difference_as_percent_of_the_mean_size": 64.8, "mean_absolute_difference_in_changes_between_members_as_percent_of_their_mean_size": 87.5}}}]}